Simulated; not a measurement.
{"formula": "KCuZrSe3", "space_group": "Cmcm", "property": "point defect", "of": {"defect": "Zr vacancy"}, "method": {"name": "HSE06 supercell at one k-point, with the atoms held where r²SCAN left them after a search in PBEsol, and corrected for its size", "program": "VASP 6.6.1, with our DFT code for the band gap and the permittivities, our DFT code for the step to the valence-band top, and pydefect 0.10.1 for the correction", "known_error": "This sort of defect wasn't checked systematically, but donors' levels deeper than 0.1 eV were 0.3 eV from measured ones on average, and anion vacancies' 0.5 eV. Any check of this hybrid's levels against measurement, here or in the notes, used r²SCAN's step from the supercell's highest filled level to the valence-band top. None was repeated with the hybrid's own step, which is used here. That step is calculated in our DFT code, and is taken to be the same in VASP."}, "notes": ["Charges from +2 to −4 were calculated, in a supercell of 60 atoms whose images lie 10.2 Å apart. There, at one mean-value k-point, away from Γ, VASP relaxed 28 defect structures with PBEsol, and then, with r²SCAN, the best at each charge that the defect held. A relaxation stops, often at its first step in the second functional, once it is predicted to gain under 4 meV more in the first or 8 meV in the second, and that gain is counted. One that runs out of steps may have up to 50 meV left. The size correction (after Kumagai and Oba) uses a static permittivity of 8 to 137 by axis, from our DFT code's perturbation theory with r²SCAN. That functional gives this crystal a direct gap of only 0.51 eV, so the permittivity is a rough one, from a coarse k-mesh that avoids the points of high symmetry.", "The remaining notes are on the crystal's structure and ground state.", "r²SCAN puts Cu's and Ag's filled d levels too high, so such a compound's gap is typically 0.6 to 1.1 eV too narrow, and can close."], "caution": "Some of these results are doubtful; see the notes after them.", "structure": {"cell": {"a": 3.898, "b": 14.682, "c": 10.206}, "sites": [["K", "4c", 0, 0.2519, 0.25], ["Cu", "4c", 0, 0.5328, 0.25], ["Zr", "4a", 0, 0, 0], ["Se", "4c", 0, 0.9328, 0.25], ["Se", "8f", 0, 0.3765, 0.5541]], "relaxed_in": "r²SCAN", "starting_structure": "a calculated one from the Materials Project"}, "values": {"host_band_gap_eV": 1.01, "stable_charges": [0, -4], "transition_levels": [{"charges": "0/-4", "above_valence_band_eV": 0.3, "below_conduction_band_eV": 0.71}]}, "ground_state": {"method": "r²SCAN", "program": "our DFT code", "energy_above_hull_meV_per_atom": 0, "magnetic_order": "none"}, "notes_on_the_results": {"notes": ["VASP then ran HSE06 on five of the defect's structures and on the perfect cell, with the atoms held. Those are the states that were stable in r²SCAN or might become so, and the hybrid hasn't tested any other charge. The valence-band top is the perfect cell's highest level, moved by HSE06's own step from its k-point to the true top, and the gap of 1.0 eV is HSE06's by our DFT code. The step from the perfect cell's highest filled level to the valence-band top is 0.18 eV, by two HSE06 runs in our DFT code on r²SCAN's structures: the perfect supercell at its one k-point, and the crystal's own cell on a k-mesh. Having only one k-point shifts that level, usually downwards through the exact exchange, and counting the step from it cancels that error.", "A hybrid can put a charge's structures and spins in another order than r²SCAN does, and tends to favour bonds between anions. So any other one that r²SCAN had relaxed was to be repeated too, if by r²SCAN's differences of energy it would come within 0.2 eV of being stable in HSE06, or within 0.8 eV where it has more such bonds than r²SCAN's choice. None came so near.", "As the Fermi level rises through the gap, the defect's charge goes from 0 to −4. (0/−4) lies 0.30 eV above the valence-band top and 0.71 eV below the conduction-band bottom. No positive state was found to be stable in the gap.", "Counting from the valence-band top, the study from r²SCAN's energies, in the same gap, has (0/−4) unsettled at 0.27 eV. Not all of that study's levels are settled.", "At a charge of −4, its 6 nearest Se (at first 2.72 Å away) move by up to 0.2 Å outwards, and its 4 nearest Cu (at first 3.25 Å away) move about 0.05 Å outwards. At a charge of 0, one Se atom nearby moves 2.2 Å, into the empty site, and then has 4 Se at 2.61 to 2.78 Å.", "At a charge of −2 or above, the vacancy's holes can bond the anions around it in many ways. So further starting structures brought those anions together, or moved one towards the empty site. The most promising new structures, if any, were also relaxed in r²SCAN, and count where it finds them clearly lower. A still lower one isn't ruled out. Not every starting structure settled in the search for a distortion that traps a hole at a charge of −4, so a lower state at a charge of −3 may have been missed.", "At a charge of 0 it has in effect become Se on Zr's site beside a vacancy of Se. No barrier to that change was calculated, so a plain vacancy may persist, with other levels. Only the nearest neighbours are listed, so longer bonds may be left out.", "Separate calculations, on this crystal or similar ones, suggest that, at a charge of −2, the vacancy may have a lower structure than this search found, in which an atom of another element has left its own site for the empty one. So the values that this is estimated to change most aren't given, and others may be off by some tenths of an eV. The other values and notes are for the structures that were found, which may persist behind a barrier that wasn't calculated."]}, "run_times": {"this_property": ["Our DFT code, r²SCAN single point (12 atoms, 48 k-points): 15 s on 4 vCPUs (Intel Xeon Platinum 8488C).", "Our DFT code, HSE06 single point with band energies (12 atoms, 81 k-points, bands at 3 k-points): 5.0 min on 16 vCPUs (Intel Xeon).", "Our DFT code, r²SCAN single point with band energies (12 atoms, 81 k-points, bands at 4 k-points): 9 s on 4 vCPUs (AMD EPYC).", "Our DFT code, r²SCAN DFPT permittivity and Born charges with their ground state (12 atoms, 48 k-points): 2.6 min on 16 vCPUs (AMD EPYC).", "Our DFT code, r²SCAN DFPT Γ-point phonons with their ground state (12 atoms, 48 k-points): 41 min on 16 vCPUs (Intel Xeon).", "pydefect, finite-size charge corrections, 29 runs: 2 to 5 s each on 4 vCPUs (AMD EPYC), summing to 85 s.", "Our DFT code, HSE06 single point of the perfect supercell for the step to the valence-band top (60 atoms, 1 k-point): 50 s on 16 vCPUs (Intel Xeon).", "Our DFT code, HSE06 single point with band edges for the step to the valence-band top (12 atoms, 84 k-points): 51 s on 16 vCPUs (Intel Xeon).", "Its runs, timed or not, include those on the perfect crystal, and the semilocal search for the defect's structures."]}}